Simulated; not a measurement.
{"formula": "SiC2N6H12F6", "space_group": "C2/m", "property": "phonon spectrum", "method": {"name": "harmonic phonons by finite displacements in r²SCAN+rVV10", "program": "The DFT code for the forces and phonopy 4.13 for the dynamical matrices, with our own scripts for the force constants, their interpolation and the sums", "known_error": "In our tests of r²SCAN on insulators without moments, the highest optical frequency at Γ, without any longitudinal shift, was typically 1.3% from the measured one (91 crystals) and the entropy at 298 K 1.2% (62), with nine in ten within about 6 and 4%, but one soft polar mode was 30% too low. Those tests had phonopy's usual interpolation, and not this one, which hasn't been tested against measurement. It's least sure for the softest sound waves, which it can make too stiff or too soft, and so for the displacements, above all in layers, chains or molecules."}, "notes": ["The force constants are from frozen waves at 6 distinct wavevectors, on a superlattice that is at least 11 Å across.", "The LO–TO splitting is from Born charges and ε∞ found by perturbation theory with r²SCAN.", "The optical frequencies at Γ are without the shift of the longitudinal modes.", "The sums over the modes are given whether or not the crystal survives to each temperature, and leave out anharmonicity and thermal expansion.", "The low modes, which move whole molecules or free atoms against one another, weren't tested against measurement.", "An instability between the calculated wavevectors could be missed, as could a weak one to a uniform strain.", "The Debye temperature is that of a Debye spectrum with the same mean frequency, and can lie far from the usual one, which rests on the sound waves.", "Wavevectors q are in the reciprocal axes of the conventional cell.", "The remaining notes are on the crystal's structure and ground state.", "In a crystal of molecules, the gap in r²SCAN+rVV10 was typically 35 to 45% narrower than by G₀W₀ in our tests."], "caution": "Some of these results are doubtful; see the notes after them.", "structure": {"cell": {"a": 12.541, "b": 7.257, "c": 5.814, "beta": 114.97}, "sites": [["Si", "2a", 0, 0, 0], ["C", "4i", 0.2771, 0, 0.7273], ["N", "4i", 0.3817, 0, 0.7185], ["N", "8j", 0.2243, 0.1587, 0.7276], ["H", "8j", 0.0735, 0.3799, 0.2566], ["H", "8j", 0.1466, 0.159, 0.7421], ["H", "8j", 0.232, 0.2208, 0.2527], ["F", "4i", 0.1481, 0, 0.1678], ["F", "8j", 0.0131, 0.1656, 0.8073]], "relaxed_in": "r²SCAN+rVV10", "starting_structure": "a measured one from the Crystallography Open Database"}, "values": {"has_imaginary_modes": false, "highest_frequency_cm-1": 3605, "optical_frequencies_at_gamma_cm-1": [50, 72, 85, 97, 121, 122, 132, 143, 145, 159, 166, 168, 169, 176, 223, 260, 263, 305, 375, 393, 407, 409, 430, 462, 465, 467, 470, 472, 480, 517, 530, 550, 551, 558, 559, 559, 580, 645, 683, 689, 711, 718, 725, 738, 739, 748, 778, 780, 1033, 1036, 1099, 1101, 1166, 1176, 1182, 1183, 1601, 1602, 1606, 1615, 1681, 1690, 1696, 1716, 1718, 1724, 3414, 3415, 3427, 3428, 3480, 3490, 3532, 3534, 3554, 3562, 3563, 3569], "highest_longitudinal_frequency_at_gamma_cm-1": 3603, "frequencies_at_zone_boundary_cm-1": {"q = (1/2, 1/2, 0)": [36, 39, 60, 87, 91, 100, 121, 122, 132, 139, 145, 145, 156, 159, 180, 181, 185, 198, 257, 263, 298, 375, 407, 407, 420, 422, 457, 462, 468, 473, 480, 501, 512, 512, 548, 553, 553, 556, 569, 623, 652, 666, 700, 712, 730, 732, 740, 741, 751, 760, 773, 1033, 1033, 1108, 1110, 1165, 1165, 1181, 1183, 1604, 1605, 1614, 1617, 1679, 1700, 1704, 1710, 1716, 1728, 3415, 3418, 3445, 3446, 3469, 3474, 3534, 3537, 3560, 3560, 3568, 3602], "q = (1, 0, 0)": [36, 56, 59, 82, 95, 102, 122, 127, 131, 133, 133, 154, 158, 162, 170, 176, 193, 198, 258, 261, 298, 375, 380, 408, 410, 454, 457, 463, 465, 471, 497, 503, 504, 508, 550, 551, 555, 558, 585, 625, 642, 659, 713, 718, 728, 729, 733, 736, 762, 767, 769, 1033, 1033, 1106, 1112, 1168, 1174, 1176, 1176, 1603, 1607, 1612, 1617, 1684, 1694, 1706, 1706, 1715, 1725, 3427, 3428, 3434, 3435, 3469, 3478, 3533, 3536, 3553, 3559, 3569, 3602], "q = (0, 0, 1/2)": [38, 43, 45, 65, 70, 84, 99, 113, 128, 131, 133, 143, 156, 167, 169, 171, 173, 217, 260, 265, 307, 376, 403, 408, 438, 451, 460, 470, 471, 472, 472, 481, 510, 538, 552, 556, 556, 562, 608, 611, 645, 679, 697, 699, 710, 730, 736, 750, 795, 799, 805, 1034, 1035, 1100, 1101, 1170, 1172, 1178, 1188, 1600, 1601, 1606, 1619, 1674, 1685, 1705, 1718, 1721, 1724, 3414, 3415, 3427, 3428, 3476, 3498, 3532, 3534, 3555, 3560, 3562, 3571], "q = (1, 0, 1/2)": [39, 40, 51, 86, 95, 113, 124, 125, 129, 134, 140, 148, 155, 158, 161, 176, 192, 202, 263, 264, 297, 377, 407, 408, 451, 454, 454, 465, 469, 471, 492, 512, 526, 538, 545, 552, 555, 563, 564, 608, 638, 653, 685, 714, 733, 737, 741, 746, 755, 761, 795, 1032, 1033, 1108, 1109, 1170, 1172, 1176, 1177, 1600, 1604, 1613, 1621, 1684, 1690, 1698, 1710, 1711, 1724, 3426, 3429, 3432, 3433, 3470, 3472, 3534, 3536, 3555, 3557, 3570, 3596], "q = (1/2, 1/2, 1/2)": [50, 58, 58, 78, 98, 103, 120, 120, 134, 140, 141, 147, 154, 157, 170, 176, 190, 194, 259, 264, 299, 376, 404, 407, 450, 456, 459, 464, 470, 474, 486, 507, 510, 549, 552, 552, 555, 570, 574, 621, 628, 653, 694, 713, 721, 734, 735, 748, 756, 777, 792, 1032, 1033, 1108, 1110, 1164, 1166, 1178, 1185, 1603, 1603, 1614, 1616, 1676, 1689, 1705, 1708, 1720, 1721, 3416, 3417, 3444, 3444, 3468, 3469, 3534, 3536, 3559, 3563, 3567, 3586]}, "dispersion_cm-1": {"(ζ, 0, 0)": {"ζ = 0": [0, 0, 0, 50, 72, 85, 97, 122, 122, 132, 143, 145, 159, 166, 168, 176, 194, 223, 260, 266, 305, 375, 393, 407, 409, 446, 462, 467, 467, 472, 480, 491, 517, 531, 550, 551, 559, 559, 559, 580, 645, 683, 695, 718, 725, 726, 738, 745, 748, 778, 793, 1033, 1036, 1099, 1101, 1168, 1176, 1182, 1183, 1601, 1602, 1609, 1615, 1690, 1696, 1703, 1716, 1720, 1724, 3415, 3427, 3427, 3436, 3480, 3490, 3532, 3534, 3554, 3562, 3563, 3597], "ζ = 1/2*": [27, 34, 53, 71, 85, 92, 111, 114, 128, 133, 140, 144, 158, 164, 172, 182, 188, 213, 259, 263, 301, 375, 386, 407, 410, 448, 463, 464, 468, 470, 492, 495, 510, 512, 551, 555, 555, 558, 582, 592, 646, 670, 710, 716, 727, 728, 736, 739, 752, 773, 784, 1033, 1034, 1102, 1106, 1168, 1175, 1179, 1180, 1602, 1604, 1611, 1616, 1687, 1694, 1704, 1713, 1716, 1725, 3422, 3427, 3428, 3436, 3474, 3485, 3532, 3535, 3554, 3561, 3566, 3600], "ζ = 1": [36, 56, 59, 82, 95, 102, 122, 127, 131, 133, 133, 154, 158, 162, 170, 176, 193, 198, 258, 261, 298, 375, 380, 408, 410, 454, 457, 463, 465, 471, 497, 503, 504, 508, 550, 551, 555, 558, 585, 625, 642, 659, 713, 718, 728, 729, 733, 736, 762, 767, 769, 1033, 1033, 1106, 1112, 1168, 1174, 1176, 1176, 1603, 1607, 1612, 1617, 1684, 1694, 1706, 1706, 1715, 1725, 3427, 3428, 3434, 3435, 3469, 3478, 3533, 3536, 3553, 3559, 3569, 3602]}, "(0, ζ, 0)": {"ζ = 0": [0, 0, 0, 50, 72, 85, 97, 121, 122, 132, 143, 145, 160, 166, 169, 176, 195, 223, 263, 264, 305, 375, 393, 407, 409, 430, 462, 465, 470, 472, 479, 480, 517, 530, 550, 551, 558, 559, 560, 580, 645, 683, 689, 711, 725, 738, 739, 742, 748, 780, 791, 1033, 1036, 1099, 1101, 1166, 1176, 1183, 1185, 1602, 1606, 1606, 1615, 1681, 1696, 1716, 1718, 1721, 1724, 3414, 3415, 3427, 3450, 3480, 3490, 3532, 3536, 3554, 3563, 3569, 3595], "ζ = 1/2*": [38, 42, 70, 81, 99, 100, 106, 117, 132, 134, 148, 149, 155, 162, 181, 184, 188, 191, 258, 263, 298, 375, 401, 407, 419, 427, 455, 462, 471, 472, 482, 497, 508, 516, 551, 552, 555, 557, 573, 616, 651, 671, 700, 714, 729, 735, 735, 740, 752, 757, 774, 1032, 1033, 1109, 1109, 1165, 1167, 1181, 1182, 1605, 1606, 1615, 1615, 1680, 1700, 1704, 1713, 1715, 1726, 3415, 3419, 3442, 3448, 3471, 3472, 3534, 3538, 3559, 3561, 3566, 3603], "ζ = 1": [36, 56, 59, 82, 95, 102, 122, 127, 131, 133, 133, 154, 158, 162, 170, 176, 193, 198, 258, 261, 298, 375, 380, 408, 410, 454, 457, 463, 465, 471, 497, 503, 504, 508, 550, 551, 555, 558, 585, 625, 642, 659, 713, 718, 728, 729, 733, 736, 762, 767, 769, 1033, 1033, 1106, 1112, 1168, 1174, 1176, 1176, 1603, 1607, 1612, 1617, 1684, 1694, 1706, 1706, 1715, 1725, 3427, 3428, 3434, 3435, 3469, 3478, 3533, 3536, 3553, 3559, 3569, 3602]}, "(0, 0, ζ)": {"ζ = 0": [0, 0, 0, 50, 72, 85, 101, 122, 122, 132, 143, 145, 159, 166, 168, 169, 176, 223, 260, 263, 305, 375, 393, 407, 409, 461, 462, 467, 469, 472, 480, 517, 522, 550, 551, 558, 559, 559, 580, 613, 645, 683, 691, 718, 725, 738, 738, 748, 778, 780, 802, 1033, 1036, 1099, 1101, 1166, 1176, 1182, 1183, 1601, 1602, 1606, 1615, 1681, 1690, 1696, 1716, 1719, 1724, 3414, 3415, 3427, 3427, 3483, 3490, 3532, 3534, 3554, 3562, 3563, 3569], "ζ = 1/4*": [25, 28, 49, 50, 70, 86, 97, 120, 123, 135, 139, 141, 161, 165, 169, 169, 174, 220, 261, 264, 306, 375, 400, 407, 427, 457, 462, 465, 468, 470, 473, 483, 530, 552, 553, 554, 560, 562, 589, 612, 645, 684, 691, 707, 721, 728, 737, 749, 787, 794, 801, 1034, 1035, 1100, 1101, 1168, 1175, 1180, 1186, 1601, 1601, 1606, 1617, 1677, 1687, 1701, 1717, 1720, 1724, 3414, 3415, 3427, 3427, 3478, 3495, 3532, 3534, 3555, 3561, 3562, 3570], "ζ = 1/2": [38, 43, 45, 65, 70, 84, 99, 113, 128, 131, 133, 143, 156, 167, 169, 171, 173, 217, 260, 265, 307, 376, 403, 408, 438, 451, 460, 470, 471, 472, 472, 481, 510, 538, 552, 556, 556, 562, 608, 611, 645, 679, 697, 699, 710, 730, 736, 750, 795, 799, 805, 1034, 1035, 1100, 1101, 1170, 1172, 1178, 1188, 1600, 1601, 1606, 1619, 1674, 1685, 1705, 1718, 1721, 1724, 3414, 3415, 3427, 3428, 3476, 3498, 3532, 3534, 3555, 3560, 3562, 3571]}}, "density_of_states": {"bin_width_cm-1": 200, "percent_of_modes": [22, 6, 21, 15, 0, 10, 0, 0, 12, 0, 0, 0, 0, 0, 0, 0, 0, 15, 0]}, "mean_frequency_cm-1": 1087, "mean_frequency_by_element_cm-1": {"Si": 556, "C": 1013, "N": 661, "H": 1730, "F": 341}, "debye_temperature_of_the_mean_frequency_K": 2085, "widest_gap_cm-1": 1686, "branch_groups": [{"branches": 18, "range_cm-1": [0, 223], "kinetic_energy_percent": {"N": 52, "F": 31}}, {"branches": 2, "range_cm-1": [257, 266], "kinetic_energy_percent": {"F": 95}}, {"branches": 1, "range_cm-1": [297, 307], "kinetic_energy_percent": {"F": 95}}, {"branches": 30, "range_cm-1": [375, 805], "kinetic_energy_percent": {"H": 43, "F": 32, "N": 11}}, {"branches": 2, "range_cm-1": [1032, 1036], "kinetic_energy_percent": {"N": 84, "H": 15}}, {"branches": 2, "range_cm-1": [1099, 1112], "kinetic_energy_percent": {"H": 87, "N": 13}}, {"branches": 4, "range_cm-1": [1164, 1188], "kinetic_energy_percent": {"H": 67, "N": 30}}, {"branches": 4, "range_cm-1": [1599, 1621], "kinetic_energy_percent": {"H": 60, "C": 37}}, {"branches": 6, "range_cm-1": [1674, 1728], "kinetic_energy_percent": {"H": 59, "N": 21, "C": 20}}, {"branches": 4, "range_cm-1": [3414, 3451], "kinetic_energy_percent": {"H": 96}}, {"branches": 2, "range_cm-1": [3466, 3498], "kinetic_energy_percent": {"H": 96}}, {"branches": 2, "range_cm-1": [3532, 3538], "kinetic_energy_percent": {"H": 90, "N": 10}}, {"branches": 4, "range_cm-1": [3553, 3605], "kinetic_energy_percent": {"H": 90}}], "zero_point_energy_meV_per_atom": 202.2, "vibrational_free_energy_meV_per_atom": {"50 K": 202, "100 K": 201, "200 K": 194, "298 K": 184, "600 K": 129, "1000 K": 16}, "vibrational_entropy_J_per_K_mol_atoms": {"50 K": 1.3, "100 K": 3.8, "200 K": 8.3, "298 K": 12.3, "600 K": 22.3, "1000 K": 31.6}, "isochoric_heat_capacity_J_per_K_mol_atoms": {"50 K": 2.3, "100 K": 4.8, "200 K": 8.7, "298 K": 11.6, "600 K": 16.6, "1000 K": 19.7}, "isochoric_specific_heat_at_298_K_J_per_g_K": 1.2, "mean_on_site_force_constant_N_per_m": {"Si": 624, "C": 998, "N": 893, "H": 271, "F": 175}, "rms_displacement_along_one_axis_at_298_K_Å": {"Si": 0.136, "C": 0.146, "N": 0.17, "H": 0.209, "F": 0.172}, "rms_displacement_along_one_axis_at_0_K_Å": {"Si": 0.051, "C": 0.064, "N": 0.078, "H": 0.143, "F": 0.071}, "rms_displacement_by_axis_at_298_K_Å": {"Si": {"a": 0.121, "b": 0.124, "c": 0.156}, "C": {"a": 0.144, "b": 0.143, "c": 0.15}, "N": {"a": 0.151, "b": 0.151, "c": 0.194}, "H": {"a": 0.183, "b": 0.183, "c": 0.24}, "F": {"a": 0.145, "b": 0.165, "c": 0.194}}}, "ground_state": {"method": "r²SCAN+rVV10", "program": "dft", "energy_above_hull_meV_per_atom": 0, "magnetic_order": "none"}, "notes_on_the_results": {"notes": ["For the interpolation, each force constant, apart from the dipoles' part, which is summed by Ewald's method, is shared among its pair's periodic images, with weights that fall as the seventh power of their distance, and the shares are then adjusted to meet Born and Huang's conditions of rotational invariance and zero stress. That leaves the modes at the superlattice's own wavevectors as they were calculated.", "The zone's boundary is listed only where a wave doubles the cell. The softest mode there has 44% of its kinetic energy on F, 32% on N and 11% on Si.", "The displacements are rough, since they rest on long waves that slide layers, chains or molecules past one another.", "The dispersion's lines are in the reciprocal axes of the conventional cell, and run from Γ up to the wave that doubles the primitive cell. A point with * is interpolated, which is least sure for the lowest branches, and can make a real mode imaginary, or an imaginary one real. At ζ = 0 the longitudinal modes have their shift for that direction.", "The remaining notes are on the crystal's structure and ground state.", "Its volume ends 6% smaller than in the measured structure from which it began. The calculation leaves out thermal and zero-point expansion."]}, "run_times": {"this_property": ["r²SCAN+rVV10 single point (27 atoms, 48 k-points): 34 s on 4 vCPUs (Intel Xeon).", "r²SCAN+rVV10 single point, 199 runs: from 3 s (27 atoms, 48 k-points) to 54 s (54 atoms, 24 k-points) on 16 vCPUs, summing to 42 min.", "r²SCAN DFPT permittivity and Born charges with their ground state (27 atoms, 48 k-points, further k-points of its own for the field's response): 13 s on 16 vCPUs (Intel Xeon).", "phonopy, phonon spectrum and thermal properties from given force constants (27 atoms): 9 s on 4 vCPUs (AMD EPYC).", "phonopy, phonon spectrum and thermal properties from given force constants (27 atoms): 79 s on 1 vCPU (Intel Xeon).", "phonopy, phonon density of states from given force constants (27 atoms): 27 s on 1 vCPU (Intel Xeon).", "phonopy, phonon dispersion from given force constants (27 atoms): 1 s on 1 vCPU (Intel Xeon).", "Together these used 11 vCPU-hours."]}}